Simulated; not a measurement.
{"material": "amorphous SiO₂/largely crystalline HfO₂ with an oxide layer of 50% Gd and 50% Yb", "family": "dipole layers between amorphous silica and largely crystalline hafnia", "design": {"dopant": "Gd", "codopant": "Yb", "share": 50}, "added_cations_1e14_per_cm2": {"Gd": 3.63, "Yb": 3.63}, "method": "Learned potentials made this structure. NEP89 quenched the two films, and PET-MAD relaxed them, and then, with every mass set to 25 u, melted the middle of the stack at 5000 K, held it at 3200 K for 4.5 ps, cooled it to 1400 K in 9 ps and then to 100 K, and relaxed it. r²SCAN in VASP at 420 eV (PAW, Γ point, dipole correction) then relaxed it for up to 12 steps, towards 0.12 eV/Å. Atoms tagged 0 stayed where the potentials put them, and those tagged 2 moved as one body. A threshold shift is the vacuum step of a blank, which is the same stack with a layer of HfO₂, less this stack's. The learned potential is poor for open 4f shells, so it melted Y in place of Gd, and only the DFT relaxation tells the two apart. There Gd is trivalent, with its 4f electrons held in the core, so their levels are left out of the gap. The learned potential is poor for open 4f shells, so it melted Lu in place of Yb, and only the DFT relaxation tells the two apart. There Yb is trivalent, with its 4f electrons held in the core, so their levels are left out of the gap. Our DFT code has no PAW file of Eu, Gd or Yb with 4f in the core, so VASP calculated these cells. The undoped ones are our DFT code's.", "check_against_measurements": "This method missed its check: for six elements, differences between mean shifts were 0.32 V off, where 0.25 was allowed and predicting no change gives 0.44. That supports a large change's direction, and not its size. The other quantities are unchecked. Measured with Gd alone, in other stacks: about −0.35 V from a cap of unknown dose, though +0.11 V without the gate's silicon overlayer (Caraveo-Frescas et al., Applied Physics Letters, 2012). No measured shift was compared for Yb.", "limits": "There is no silicon channel, gate metal or fixed charge, and the layer was put at the interface by hand. The potentials have no explicit long-range electrostatics. PET-MAD's energies favour large dipoles more than r²SCAN's do, so it probably exaggerates differences between layers. The slab's free faces can set its gap. The melt's height is fixed by an assumed volume for each oxide, which the added thickness mostly repeats.", "note": "This is one small glass. Its step scatters from glass to glass by 0.6 to 1.2 V, depending on the layer, so only the mean of many is a prediction. A state's shares are of its weight inside VASP's PAW spheres, and another division would give other shares.", "zero_of_the_shifts": "The blank only adds HfO₂ to HfO₂, which should shift nothing, yet its vacuum step lies 0.26 ± 0.05 V from that of the stack with no layer, for an unknown cause. So the zero of these shifts is unsure by about that much, and those from the blank were mostly more negative than the measured ones.", "threshold_shift_of_all_cells_V": {"mean": -0.424, "standard_error": 0.083, "cells": 128, "mean_from_the_stack_with_no_layer": -0.159}, "r2SCAN": {"vacuum_step_hafnia_less_silica_eV": -0.565, "slab_gap_eV": 4.043, "highest_filled_state_shares": {"O": 0.94, "Si": 0.0, "Hf": 0.06, "Gd": 0.0, "Yb": 0.0}, "lowest_empty_state_shares": {"O": 0.23, "Si": 0.05, "Hf": 0.16, "Gd": 0.42, "Yb": 0.14}, "threshold_shift_V": -0.41, "largest_force_left_eV_per_angstrom": 0.25, "dopants": {"Gd": {"effective_coordination_number": 4.81, "oxygen_bond_angstrom": 2.29, "share_of_its_oxygens_on_Si": 0.5, "share_of_its_oxygens_on_Hf": 0.64}, "Yb": {"effective_coordination_number": 5.33, "oxygen_bond_angstrom": 2.206, "share_of_its_oxygens_on_Si": 0.58, "share_of_its_oxygens_on_Hf": 0.53}}, "Si_O_Si_bridges": 38, "oxygens_on_one_Si": 20, "O_O_bonds": 0}, "structure_from_the_learned_potentials": {"cell_angstrom": [10.5, 10.5, 29.0], "elements": "O O O O O O Si O Si Si Si O O O O O Si Si Si O O O O O O Si Si Si O O O Si O O O O Si O O O O Si O O O O Si Si O O Si Si O O Si O O O O O Si Si Si Si O O O Si O O O Si O O Hf O O Hf O Hf O O O Hf O Hf O O O O Hf O Hf Hf Hf Hf O O O O O O Hf O O O Hf O Hf O O O O Hf O O Hf Hf O O O Hf O O Hf O Hf O O O Hf Hf O O O Hf Hf O O O O Hf O O O Gd Yb Gd O O O Gd O Yb O O Yb O O O Gd O Yb O", "tags": "10111001101101000101001001100010000101111001000010001111001111100101010121112212222122111221211121121122211112112222121221122112211122122111222111111111111111111111", "positions_angstrom": [[7.842, 2.291, 10.032], [5.072, 6.774, 6.341], [5.418, 5.901, 9.817], [9.927, 1.824, 11.473], [3.321, 8.337, 10.353], [7.881, 7.636, 6.003], [1.552, 8.604, 6.346], [6.533, 8.148, 10.736], [4.016, 5.113, 9.662], [4.148, 9.952, 6.178], [7.251, 9.734, 10.652], [2.984, 5.743, 10.708], [2.979, 3.093, 6.248], [4.337, 7.88, 13.548], [3.766, 5.393, 8.07], [9.77, 1.144, 8.435], [4.413, 2.364, 6.479], [3.543, 2.307, 11.084], [8.202, 1.289, 8.839], [3.967, 3.548, 10.118], [1.189, 4.68, 7.83], [5.832, 3.13, 6.171], [6.313, 9.62, 13.48], [2.469, 7.542, 7.21], [9.342, 5.638, 5.282], [2.22, 7.183, 10.646], [6.71, 2.668, 16.674], [9.357, 4.074, 5.729], [6.7, 7.83, 8.195], [0.802, 9.751, 7.209], [1.075, 6.89, 9.493], [0.252, 5.694, 8.691], [4.373, 0.968, 5.631], [9.897, 6.681, 7.69], [2.63, 5.498, 5.747], [7.89, 6.07, 9.806], [3.447, 0.871, 8.632], [7.698, 1.836, 12.802], [0.681, 10.344, 10.1], [5.99, 5.718, 12.767], [9.13, 6.635, 11.966], [7.42, 2.819, 6.451], [1.883, 1.278, 8.449], [2.437, 7.691, 17.992], [0.444, 3.66, 5.641], [4.423, 2.023, 8.068], [1.805, 4.212, 6.373], [0.62, 0.262, 8.449], [6.008, 0.108, 11.026], [3.784, 10.035, 7.771], [9.432, 7.019, 6.15], [6.34, 7.835, 6.617], [1.934, 2.113, 11.365], [10.054, 4.878, 9.895], [6.583, 6.952, 9.565], [1.515, 7.519, 12.044], [8.34, 2.939, 5.043], [7.462, 1.465, 7.384], [6.427, 1.95, 19.941], [3.725, 0.85, 10.243], [5.095, 6.451, 13.891], [8.895, 5.425, 10.9], [1.273, 7.355, 16.896], [3.541, 6.37, 6.796], [8.438, 3.956, 7.127], [7.857, 10.238, 9.252], [2.795, 9.296, 5.473], [8.459, 2.498, 11.548], [5.598, 9.187, 6.053], [0.926, 10.476, 12.66], [0.24, 7.899, 5.606], [0.778, 0.967, 11.353], [7.752, 3.132, 21.939], [1.429, 1.357, 16.451], [3.073, 6.404, 19.523], [9.589, 0.431, 15.445], [7.752, 10.133, 21.939], [3.914, 1.378, 22.436], [9.217, 10.178, 18.059], [1.248, 6.627, 23.531], [7.796, 1.38, 23.896], [10.28, 6.629, 22.137], [10.279, 3.129, 22.139], [8.079, 3.102, 19.634], [2.543, 4.878, 23.907], [1.248, 3.127, 23.532], [1.0, 0.879, 19.144], [4.022, 5.396, 17.83], [7.092, 9.77, 15.893], [7.795, 4.88, 23.894], [6.503, 3.127, 23.526], [3.449, 8.513, 20.223], [9.166, 4.878, 22.424], [4.874, 2.998, 19.382], [6.076, 5.883, 17.754], [8.189, 10.086, 19.815], [0.102, 1.378, 23.952], [8.042, 2.349, 17.558], [9.007, 8.657, 14.118], [5.356, 1.377, 23.957], [4.382, 2.288, 12.428], [10.176, 3.108, 18.593], [1.249, 10.127, 23.532], [0.102, 4.879, 23.953], [2.502, 6.631, 21.95], [9.007, 1.37, 20.299], [5.336, 9.006, 15.21], [1.154, 5.641, 19.482], [3.508, 1.436, 16.74], [10.278, 10.127, 22.14], [2.971, 2.925, 18.108], [5.246, 7.878, 16.9], [5.026, 10.128, 22.144], [6.502, 6.627, 23.525], [2.543, 1.381, 23.908], [5.355, 8.377, 23.957], [4.877, 8.75, 18.636], [9.166, 1.378, 22.424], [3.624, 10.344, 18.166], [2.501, 3.132, 21.948], [7.753, 6.632, 21.939], [9.54, 6.552, 19.357], [6.337, 7.139, 14.79], [2.543, 8.38, 23.906], [3.915, 8.377, 22.434], [9.182, 8.353, 20.255], [7.826, 0.337, 14.275], [5.356, 4.878, 23.957], [7.795, 8.379, 23.893], [6.424, 4.319, 19.034], [2.522, 10.422, 19.847], [10.196, 1.397, 17.602], [0.101, 8.376, 23.954], [5.027, 3.128, 22.144], [9.028, 4.831, 20.291], [6.503, 10.126, 23.526], [9.166, 8.378, 22.423], [6.756, 1.918, 15.205], [6.472, 9.676, 19.1], [7.921, 6.572, 18.182], [5.027, 6.627, 22.142], [3.914, 4.877, 22.435], [2.501, 10.134, 21.95], [3.697, 4.589, 20.294], [3.776, 2.765, 15.293], [1.502, 3.408, 19.791], [9.105, 8.822, 16.362], [5.423, 3.413, 13.932], [10.301, 7.353, 17.642], [8.434, 9.495, 11.722], [6.402, 4.239, 16.302], [1.341, 10.407, 14.856], [0.911, 8.628, 15.886], [3.023, 4.602, 16.247], [4.238, 5.31, 14.62], [3.698, 10.313, 15.333], [10.278, 8.523, 12.294], [5.211, 6.916, 19.331], [3.623, 1.485, 20.333], [8.446, 4.114, 11.748], [4.412, 9.47, 11.754], [1.508, 5.982, 16.122], [7.426, 7.64, 12.945], [5.373, 2.108, 17.481]]}, "structure_after_r2SCAN": {"cell_angstrom": [10.5, 10.5, 29.0], "elements": "O O O O O O Si O Si Si Si O O O O O Si Si Si O O O O O O Si Si Si O O O Si O O O O Si O O O O Si O O O O Si Si O O Si Si O O Si O O O O O Si Si Si Si O O O Si O O O Si O O Hf O O Hf O Hf O O O Hf O Hf O O O O Hf O Hf Hf Hf Hf O O O O O O Hf O O O Hf O Hf O O O O Hf O O Hf Hf O O O Hf O O Hf O Hf O O O Hf Hf O O O Hf Hf O O O O Hf O O O Gd Yb Gd O O O Gd O Yb O O Yb O O O Gd O Yb O", "tags": "10111001101101000101001001100010000101111001000010001111001111100101010121112212222122111221211121121122211112112222121221122112211122122111222111111111111111111111", "positions_angstrom": [[7.803, 2.309, 10.005], [5.072, 6.774, 6.341], [5.423, 5.888, 9.804], [9.887, 1.833, 11.407], [3.357, 8.356, 10.295], [7.881, 7.636, 6.003], [1.552, 8.604, 6.346], [6.555, 8.122, 10.724], [4.009, 5.127, 9.667], [4.148, 9.952, 6.178], [7.224, 9.713, 10.632], [2.982, 5.778, 10.706], [2.979, 3.093, 6.248], [4.294, 7.862, 13.523], [3.766, 5.393, 8.07], [9.77, 1.144, 8.435], [4.413, 2.364, 6.479], [3.491, 2.318, 11.064], [8.202, 1.289, 8.839], [3.938, 3.562, 10.115], [1.189, 4.68, 7.83], [5.832, 3.13, 6.171], [6.291, 9.586, 13.437], [2.469, 7.542, 7.21], [9.342, 5.638, 5.282], [2.235, 7.23, 10.609], [6.627, 2.622, 16.612], [9.357, 4.074, 5.729], [6.7, 7.83, 8.195], [0.802, 9.751, 7.209], [1.076, 6.899, 9.478], [0.252, 5.694, 8.691], [4.373, 0.968, 5.631], [9.897, 6.681, 7.69], [2.63, 5.498, 5.747], [7.89, 6.043, 9.781], [3.447, 0.871, 8.632], [7.674, 1.812, 12.77], [0.673, 10.335, 10.081], [5.958, 5.705, 12.728], [9.124, 6.639, 11.941], [7.42, 2.819, 6.451], [1.883, 1.278, 8.449], [2.367, 7.664, 17.9], [0.444, 3.66, 5.641], [4.423, 2.023, 8.068], [1.805, 4.212, 6.373], [0.62, 0.262, 8.449], [5.97, 0.082, 10.989], [3.784, 10.035, 7.771], [9.432, 7.019, 6.15], [6.34, 7.835, 6.617], [1.878, 2.137, 11.303], [10.063, 4.874, 9.897], [6.588, 6.939, 9.561], [1.535, 7.619, 11.996], [8.34, 2.939, 5.043], [7.462, 1.465, 7.384], [6.339, 1.927, 19.843], [3.698, 0.863, 10.236], [5.052, 6.432, 13.851], [8.89, 5.417, 10.891], [1.191, 7.315, 16.825], [3.541, 6.37, 6.796], [8.438, 3.956, 7.127], [7.845, 10.24, 9.243], [2.795, 9.296, 5.473], [8.421, 2.497, 11.525], [5.598, 9.187, 6.053], [0.884, 10.498, 12.614], [0.24, 7.899, 5.606], [0.736, 0.977, 11.315], [7.657, 3.11, 21.806], [1.367, 1.349, 16.386], [2.987, 6.385, 19.42], [9.515, 0.432, 15.394], [7.656, 10.111, 21.807], [3.818, 1.356, 22.303], [9.138, 10.136, 17.964], [1.153, 6.605, 23.398], [7.7, 1.358, 23.763], [10.185, 6.607, 22.004], [10.184, 3.107, 22.006], [7.981, 3.074, 19.53], [2.448, 4.856, 23.774], [1.153, 3.105, 23.399], [0.917, 0.837, 19.043], [3.951, 5.388, 17.712], [7.036, 9.741, 15.844], [7.7, 4.858, 23.761], [6.408, 3.105, 23.393], [3.371, 8.493, 20.119], [9.07, 4.856, 22.291], [4.789, 2.974, 19.298], [5.975, 5.855, 17.678], [8.104, 10.071, 19.706], [0.007, 1.356, 23.819], [7.95, 2.297, 17.493], [8.95, 8.633, 14.09], [5.261, 1.355, 23.824], [4.31, 2.233, 12.412], [10.085, 3.08, 18.45], [1.154, 10.105, 23.399], [0.006, 4.857, 23.82], [2.407, 6.609, 21.817], [8.924, 1.352, 20.178], [5.285, 8.982, 15.163], [1.077, 5.638, 19.376], [3.443, 1.413, 16.665], [10.183, 10.105, 22.008], [2.912, 2.918, 17.999], [5.15, 7.868, 16.819], [4.931, 10.106, 22.011], [6.407, 6.604, 23.392], [2.448, 1.359, 23.776], [5.26, 8.354, 23.824], [4.791, 8.721, 18.548], [9.07, 1.356, 22.291], [3.553, 10.318, 18.074], [2.405, 3.11, 21.816], [7.658, 6.61, 21.806], [9.423, 6.529, 19.266], [6.298, 7.12, 14.75], [2.448, 8.358, 23.773], [3.82, 8.355, 22.302], [9.08, 8.334, 20.143], [7.783, 0.316, 14.252], [5.26, 4.855, 23.824], [7.7, 8.357, 23.761], [6.335, 4.294, 18.934], [2.44, 10.394, 19.735], [10.115, 1.358, 17.514], [0.006, 8.354, 23.821], [4.931, 3.106, 22.011], [8.944, 4.8, 20.165], [6.407, 10.104, 23.393], [9.071, 8.356, 22.291], [6.695, 1.867, 15.147], [6.409, 9.6, 18.995], [7.828, 6.596, 18.052], [4.932, 6.605, 22.01], [3.818, 4.855, 22.303], [2.405, 10.112, 21.817], [3.622, 4.576, 20.178], [3.729, 2.733, 15.226], [1.404, 3.385, 19.686], [9.002, 8.75, 16.324], [5.408, 3.407, 13.882], [10.228, 7.311, 17.588], [8.421, 9.483, 11.689], [6.327, 4.192, 16.226], [1.293, 10.369, 14.81], [0.806, 8.589, 15.837], [2.938, 4.564, 16.166], [4.182, 5.295, 14.572], [3.658, 10.293, 15.263], [10.241, 8.526, 12.297], [5.124, 6.889, 19.233], [3.531, 1.467, 20.21], [8.428, 4.111, 11.74], [4.311, 9.554, 11.803], [1.414, 5.952, 16.028], [7.386, 7.628, 12.923], [5.293, 2.062, 17.415]]}, "run_times": ["melt and quench of 2 cells with the learned potential PET-MAD, 64 runs (164 atoms): 2,868 to 4,470 s each on 4 vCPUs (AMD EPYC, Intel Xeon).", "r²SCAN relaxation in VASP, 128 runs (164 atoms): 917 to 5,126 s each on 16 vCPUs (AMD EPYC, Intel Xeon).", "HSE06 single point in VASP, 4 runs (164 atoms): 1,371 to 2,022 s each on 16 vCPUs (AMD EPYC, Intel Xeon)."]}